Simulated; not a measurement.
{"formula": "KNaBeH4", "space_group": "P6_3", "property": "refractive index and optical absorption", "method": {"name": "r²SCAN by independent particles, moved to HSE06's gap, without excitons, local fields, phonons or spin–orbit coupling", "program": "dft", "known_error": "In our tests on 54 crystals with direct gaps over 1.2 eV, it missed the refractive index measured below the gap by 3% on average, while Abbe numbers were about a quarter too high, and absorption near the edge was often only half the measured."}, "notes": ["Coordinates of k are in the reciprocal axes of the conventional cell.", "The remaining notes are on the crystal's structure and ground state.", "The gap in r²SCAN is typically 20 to 30% too narrow, by our tests."], "structure": {"cell": {"a": 5.089, "c": 8.713}, "sites": [["K", "2a", 0, 0, 0], ["Na", "2b", "1/3", "2/3", 0.2241], ["Be", "2b", "1/3", "2/3", 0.8045], ["H", "2b", "1/3", "2/3", 0.9718], ["H", "6c", 0.1185, 0.7511, 0.7514]], "relaxed_in": "r²SCAN", "starting_structure": "a calculated one, made by putting other elements into a structure from the Materials Project or the Crystallography Open Database and relaxing it with the learned potential PET-OMat"}, "values": {"refractive_index_at_long_wavelengths": 1.58, "electronic_permittivity": 2.5, "refractive_index_at_589_nm": 1.61, "birefringence_at_long_wavelengths": 0.004, "birefringence_at_589_nm": 0.005, "abbe_number": 29, "onset_of_direct_absorption_at_1_per_μm_eV": 5.86, "onset_above_band_gap_eV": 0.2, "onset_of_direct_absorption_at_10_per_μm_eV": 5.89, "direct_absorption_at_589_nm_per_μm": 0, "efficiency_of_an_ideal_solar_cell_0.5_μm_thick_by_direct_absorption_percent": 0.0}, "ground_state": {"method": "r²SCAN", "program": "dft", "energy_above_hull_meV_per_atom": 29, "magnetic_order": "none"}, "notes_on_the_results": {"notes": ["Every transition is moved up by 0.73 eV, which makes the least direct gap 5.86 eV, as in HSE06. The band gap in HSE06 is 5.66 eV, and without phonons nothing is absorbed between the two.", "The transition across r²SCAN's least direct gap, at a point near k = (0.38, 0, 0), is allowed: its Kane energy 2|p|²/m is 1.22 eV, as a mean over polarisations (1.8 across c and 0.03 along c). Another strong transition lies only 0.11 eV higher, and isn't counted.", "Some polarisation reaches 1 per μm at 5.86 eV, and at 5.97 eV all of them do, a spread of 0.12 eV. By axis, it is first reached at 5.86 eV across c and 5.97 eV along c.", "Up to 13 eV, the mean ε₂, smoothed by 0.1 eV, has peaks of 3.9 at 6.5 eV and 4.9 at 7.8 eV.", "The onsets share the error of HSE06's gap. In our tests on crystals other than halides to which it gave 4 to 6 eV, HSE06 missed 14 measured band gaps by 0.4 eV on average, nearly always too narrow, and 28 edges of absorption by as much, either way."]}, "run_times": {"this_property": ["HSE06 single point with band energies (14 atoms, 48 k-points, bands at 5 k-points): 12 s on 16 vCPUs (Intel Xeon).", "r²SCAN single point with independent-particle optics (14 atoms, 144 k-points, 67 bands, k·p interpolation between the k-points): 42 s on 4 vCPUs (Intel Xeon).", "r²SCAN single point with independent-particle optics (14 atoms, 144 k-points, 1 k-point for the optics, 27 empty bands): 15 s on 4 vCPUs (Intel Xeon).", "Together these used 7.0 vCPU-minutes."]}}